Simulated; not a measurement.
{"material": "amorphous Al₅₆Hf₄₄ oxynitride with 45% N", "nominal_atomic_percent": {"Al": 23.29, "Hf": 18.3, "N": 26.28, "O": 32.12}, "how_its_cells_were_made": "The learned potential PET-MAD-S 1.6 cooled 6 melts of about 101 atoms (starting temperature 3600 to 4500 K) at 80 to 98 K/ps, with its pressure corrected to DFT's, to 45% of their starting temperature, and then to 300 K in a few ps. VASP, in r²SCAN+rVV10 without spin, then relaxed each glass's atoms and volume at 0 K. Springs kept the hot anions from pairing. So fast a quench leaves more disorder than a real glass has, and the composition may really crystallise or unmix.", "cell": "Number 3 of 6. One cell's values scatter about the glass's.", "atoms_in_the_cell": {"Al": 23, "Hf": 19, "N": 27, "O": 32}, "structure": {"method": "A learned potential's quench, last relaxed in r²SCAN+rVV10 by our DFT code.", "cubic_cell_side_angstrom": 10.719, "positions_angstrom": {"Al": [[6.66, 8.93, 1.82], [7.61, 7.96, 8.15], [4.0, 8.81, 6.23], [9.79, 8.44, 6.06], [4.88, 10.01, 3.94], [4.96, 3.69, 2.36], [6.31, 10.33, 9.8], [10.61, 9.84, 3.21], [0.78, 2.98, 5.34], [3.36, 10.44, 8.57], [9.49, 2.95, 7.07], [9.23, 0.75, 5.24], [0.72, 7.29, 1.49], [10.61, 8.76, 8.9], [0.98, 0.47, 0.08], [9.5, 1.81, 1.88], [6.56, 10.27, 6.69], [6.7, 2.44, 0.15], [9.01, 6.64, 10.44], [1.45, 7.46, 4.33], [7.86, 4.79, 8.68], [9.91, 5.6, 5.05], [9.25, 9.42, 0.48]], "Hf": [[5.79, 5.8, 10.48], [3.63, 9.35, 0.97], [3.61, 1.8, 0.02], [6.67, 4.14, 5.17], [6.95, 7.41, 4.84], [3.58, 4.95, 5.09], [4.13, 1.95, 5.71], [6.93, 1.65, 3.06], [3.54, 4.43, 8.07], [2.47, 1.53, 2.95], [1.74, 7.57, 7.22], [1.41, 2.15, 7.97], [8.38, 5.03, 2.52], [1.35, 10.4, 5.8], [4.25, 6.82, 2.71], [10.64, 3.86, 10.42], [6.16, 2.57, 8.03], [2.25, 6.31, 10.18], [1.51, 4.5, 2.56]], "N": [[0.18, 7.02, 5.6], [4.09, 5.79, 9.43], [8.85, 1.59, 3.65], [3.69, 3.41, 3.72], [5.21, 2.23, 1.25], [8.08, 8.01, 6.43], [0.95, 7.28, 9.06], [3.74, 0.64, 4.26], [2.39, 3.2, 6.27], [4.51, 10.49, 10.12], [10.67, 1.56, 6.23], [2.44, 0.27, 1.29], [9.41, 5.13, 9.53], [0.92, 5.47, 0.84], [6.57, 3.95, 9.78], [6.77, 3.84, 2.98], [2.05, 0.86, 9.38], [7.78, 3.64, 7.15], [5.24, 6.11, 4.45], [5.59, 9.2, 5.45], [2.45, 7.75, 0.87], [3.35, 8.76, 7.89], [2.42, 8.66, 5.32], [5.03, 3.95, 6.58], [2.48, 6.08, 3.57], [8.1, 5.61, 4.65], [0.27, 9.3, 7.21]], "O": [[4.2, 2.65, 8.92], [9.83, 7.74, 0.89], [6.82, 1.28, 9.49], [2.46, 3.03, 1.31], [0.03, 1.84, 0.59], [7.88, 1.7, 1.18], [9.87, 9.78, 4.82], [10.27, 2.67, 8.64], [0.96, 2.85, 3.61], [5.34, 0.88, 7.13], [7.46, 8.05, 3.08], [6.13, 2.13, 4.89], [10.32, 4.14, 5.97], [5.42, 7.87, 1.04], [7.46, 9.58, 0.35], [6.13, 10.41, 2.72], [4.73, 5.25, 1.5], [7.72, 6.1, 0.89], [1.78, 3.95, 9.14], [1.09, 0.24, 3.8], [2.82, 5.89, 6.76], [10.42, 5.31, 3.35], [2.73, 0.64, 6.94], [7.01, 6.44, 8.84], [8.95, 8.14, 9.32], [10.58, 9.96, 10.17], [4.07, 8.81, 2.94], [9.51, 3.7, 1.52], [9.74, 10.43, 1.84], [0.61, 8.25, 2.98], [7.97, 0.49, 6.38], [6.64, 9.43, 8.31]]}}, "density": {"method": "The volume that VASP's r²SCAN+rVV10 gave after the learned potential's quench.", "known_error": "It was 4% from the measured density (root mean square) in 45 oxide glasses and dense films.", "g_per_cm3": 6.61}, "thermal_conductivity": {"method": "Calculated by the harmonic theory of Allen and Feldman, in r²SCAN+rVV10 without spin, by our plane-wave PAW DFT code. That relaxed the cell's atoms again at its volume, to 0.003 eV/Å, and found its force constants by perturbation theory, at 500 eV and Γ. They were interpolated to 4×4×4 wavevectors, with the long-ranged forces of the Born charges. A mode's diffusivity sums its couplings to the others by the heat flux, and we gave that sum's delta function a Gaussian's standard deviation of 1.3 meV, which is four spacings of the lower half of the modes. The modes have Bose–Einstein statistics, and the structure is frozen at every temperature. Anharmonicity, the long free paths of sound waves, any electrons' heat and a film's interfaces are left out.", "known_error": "It usually reads low, and it failed its check on films. For about 55 bulk oxide glasses at room temperature, it gave a median 0.8 of the measured value, and 0.65 to 1.1 for eight in ten. About a quarter of those were measured as diffusivities, which we multiplied by our own heat capacities. For 19 oxide and nitride films the median was 0.8 too, but that range was 0.5 to 1.6, and it predicted the changes between one laboratory's films no better than assuming none. In–Zn and In–Ga–Zn oxides read 0.45 to 0.75, and no oxide of Hf or Zr could be checked. Other temperatures are nearly unchecked, and the cold values can be much lower still, as Si₃N₄'s was at 100 K.", "at_300_k_w_per_m_k": 0.846, "along_x_y_and_z_at_300_k_w_per_m_k": [0.794, 0.82, 0.924], "by_temperature_w_per_m_k": {"100 K": 0.353, "150 K": 0.523, "200 K": 0.661, "250 K": 0.766, "300 K": 0.846, "400 K": 0.95, "500 K": 1.01, "600 K": 1.05}}, "dielectric_response": {"method": "Perturbation theory in r²SCAN+rVV10 by our DFT code, on a shifted 2×2×2 mesh, with the ions' part from the harmonic modes at Γ. One soft mode can dominate that part in a cell.", "known_error": "These weren't themselves checked against measurements. In 356 oxide cells both constants were a median 2% above those of a method in VASP, whose static constant erred by about 25% against measured oxides. That one was 1.6 to 1.8 times too high for five of nine films with much La or Zr, and only 0.4 to 0.6 of the four highest measured constants, those of Nb₂O₅, SrTa₂O₆, LaLuO₃ and a bismuth borate.", "electronic_dielectric_constant": 4.6, "static_dielectric_constant": 16.2, "mean_born_charges_e": {"Al": 2.83, "Hf": 4.51, "N": -2.82, "O": -2.33}}, "run_times": ["r²SCAN+rVV10 relaxation, perturbation theory with a field and Allen–Feldman sums in our DFT code (101 atoms): 635 s on 16 vCPUs (AMD EPYC)."]}